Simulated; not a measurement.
{"formula": "La3Te4", "space_group": "I-43d", "property": "optical response and colour of a metal", "method": {"name": "r²SCAN+rVV10", "program": "dft", "known_error": "In our tests on 21 metals, its reflectance near 633 nm missed the measured one by 4 percentage points in the median, but by 19 to 28 in copper, TiN and AuAl₂, and in an earlier test by 38 in VN."}, "notes": ["The spectrum is that of independent particles, without local fields or spin–orbit coupling. The free electrons' damping isn't calculated, but taken as 0.1 eV. The transitions between bands are smeared by 0.1 eV, and their lifetimes, which would smooth peaks and dips, are left out.", "A reflectance is a flat surface's at normal incidence, and the colour is that of its mirror reflection in daylight. They and ε are means over polarisations. The film is free-standing and has that mean ε, and the sunlight is AM1.5G. The sphere is far smaller than the wavelength, and a value for a range is a mean over photon energy. The dip is the lowest clear local minimum from 390 to 750 nm, and its place is only rough.", "r²SCAN+rVV10 misplaces the f levels of La, so the transitions from or to them are unreliable.", "The lowest plasmon is taken as the first energy at which ε₁ rises through zero with an ε₂ under 2, or under 5 if that zero is sharp. The strongest peak of energy loss can lie far higher. Over 8 eV ε₁ often grazes zero, so the plasmon can be many eV wide, and another zero could have counted. Its energy hasn't been tested against measurement."], "values": {"unscreened_plasma_energy_of_free_electrons_eV": 2.08, "lowest_plasmon_eV": 15.01, "interband_onset_eV": null, "reflectance_percent": {"450 nm": 33, "550 nm": 36, "633 nm": 29, "650 nm": 28}, "permittivity_at_633_nm": {"ε1": 11, "ε2": 2.0}, "dip_in_reflectance": {"wavelength_nm": 460, "reflectance_percent": 33}, "interband_ε2": {"0.5 eV": 6.0, "0.75 eV": 12, "1 eV": 3.4, "1.25 eV": 2.7, "1.5 eV": 3.0, "2 eV": 2.1, "3 eV": 9.0, "5 eV": 9.4}, "colour_CIELAB": {"L*": 65, "a*": -6, "b*": 0, "C*": 6}, "sunlight_absorbed_by_an_opaque_piece_percent": 69, "daylight_through_a_10_nm_film_percent": 49, "absorption_of_a_small_sphere_in_water_um2_per_um3": {"400 to 700 nm": 5.5, "700 to 1350 nm": 5.4}, "mean_interband_ε2_from_800_to_2500_nm": 5.2}, "structure": {"cell": {"a": 9.657}, "sites": [["La", "12a", 0.375, 0, 0.25], ["Te", "16c", 0.0755, 0.0755, 0.0755]], "relaxed_in": "r²SCAN+rVV10", "starting_structure": "a measured one from the Crystallography Open Database"}, "ground_state": {"method": "r²SCAN+rVV10", "program": "dft", "energy_above_hull_meV_per_atom": 1, "magnetic_order": "none"}, "notes_on_the_results": {"notes": ["The mean ε₁ first rises through zero at 0.66 eV, but with an ε₂ of 11 that is too damped to count as a plasmon. The lowest zero that is sharp, or has little loss, is the plasmon at 15.01 eV.", "Up to 8 eV, the mean ε₂ of the transitions between bands has local peaks of 9.1 at 2.5 eV and 14 at 3.4 eV. It is already over 1 at 0.3 eV, the lowest energy that is looked at, so no onset is given. A clear window, in which it stays under 1 just above the plasmon, is looked for only where the plasmon lies under 5 eV.", "Between 0.5 and 5 eV, a small sphere of it in water absorbs with its most prominent peak at 0.92 eV, where its cross-section for each volume is 16 μm² per μm³ and ε is −1.3 + 5.1i. By 5 eV that cross-section has risen further, to 48. The sphere's plasmon needs ε₁ near −3.5 and a small ε₂."]}, "run_times": {"this_property": ["r²SCAN+rVV10 single point with independent-particle optics (14 atoms, 6×6×6 k-mesh, 193 empty bands): 42 min on 4 vCPUs (AMD EPYC)."]}}